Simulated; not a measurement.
{"step": "CH2NH2* → CHNH2* + H*", "face": "D0₂₃-ZrAl₃(110)", "about": "Part of a network of reactions for the thermal atomic layer deposition of ZrAl3 on itself. The slab was cut from the crystal at rev-vdW-DF2's lattice (a = 4.007, c = 17.296 Å), and is 8.6 Å thick, with its lowest 57% of atoms held and Al outermost. In rev-vdW-DF2 it had the lowest surface energy of 26 endings of 5 low-index faces that aren't polar, each in its smallest cell, at chemical potentials midway between those of the film's equilibria with its two neighbouring solids. In rev-vdW-DF2's tests of this slab with Cl, CO and an adatom, a finer k-mesh than the energies' moved an energy of adsorption by up to 0.03 eV (1.9%), a wider cell (where the site was the same) by 0.01 eV (0.7%), and more held layers by 0.05 eV (3.6%), where the percentages are of those energies' mean size. The film is taken to be this form of the crystal, though it may grow in another, or be amorphous.", "method": "Plane-wave PAW DFT in our DFT code. rev-vdW-DF2 made the structures and vibrations, from starts that learned potentials proposed, and r²SCAN+rVV10, optB88-vdW and RPBE are single points on those structures. optB88-vdW is close kin to rev-vdW-DF2, so their agreement shows little, and RPBE has no dispersion, so it binds large fragments too weakly. A star marks what is adsorbed. Each fragment is alone in its cell on a clean face, where a film that grows is crowded and rough. Energies are electronic, with no zero-point energy unless they say so. The slab is Al66Zr18, with its lowest 48 atoms held, in a cell of 1.47 nm² by 25 Å, with a dipole correction. Its k-mesh is 2×2 shifted for structures and 3×3 shifted for energies, which are extrapolated from a Gaussian smearing of 0.2 eV. Each energy had a search for lower electronic states. rev-vdW-DF2's also tested for a magnet, and the other methods have spin only where it found one. Wavenumbers are with the slab held still, so by the reduced mass the stretch of a bond to one of its atoms is too low, by up to about half where that atom is much the lighter. Reactants and products are each at their lowest found, and apart, from runs that aren't among those timed here. Atoms count as bonded within 1.22 times the sum of their covalent radii plus 0.1 Å, and hollows of different stacking aren't told apart.", "search": "The learned potential PET-MAD began 18 scans and 40 guesses with the bonds half made, and refined the lowest, which it also tried at 24 other places. Another learned potential climbed from 32 copies of the lowest tops. DFT tried 3 of the lowest paths, and a lower one may exist. Moves between sites and conformers are taken to be faster than the step. One calculator jumped between all these structures, which is the likely cause of any warning on its trajectory's energy.", "known_errors": ["Against 15 barriers of small molecules on Ru, Rh, Ir and NiAl, derived from measurements (three are those of functionals that match molecular beams, one of them RPBE), the mean absolute error was 0.41 eV (46% of the mean size) in rev-vdW-DF2, 0.50 (55%) in r²SCAN+rVV10, 0.35 (39%) in optB88-vdW and 0.16 (18%) in RPBE. On average rev-vdW-DF2 put the 7 from the gas 0.56 eV (77%) too low, the 5 splittings on the surface 0.29 eV (31%) too low and the 3 recombinations 0.28 eV (22%) too high. In rev-vdW-DF2, 29 differences between them of over 0.2 eV (0.87 on average) were 58% off, and 86% had the right sign. So rev-vdW-DF2 missed our pass mark (0.2 eV and 25%, with differences under 50% off and 85% right in sign). RPBE met it. Trends between faces are barely tested. No measured case had a halogen, a precursor or a large ligand, or was on Mo or a silicide.", "A random 162 steps were searched again on PET-MAD alone, about three times as hard and from another seed. In rev-vdW-DF2 its top was over 0.1 eV lower (about 14% of a typical barrier) in 24, and that much higher in 11. Only 10 of the lower ones were converged saddles that lead to the products, and those were at most 0.5 eV lower.", "As a test of the program alone, VASP made r²SCAN+rVV10 single points on the same structures for 1099 steps of smaller fragments without spin. Its barriers differed from our DFT code's by a mean 0.004 eV (0.6% of their mean size), and by at most 0.03."], "outcome": "The top is a saddle that was converged on DFT's forces, with a negative curvature along its mode. DFT relaxations from its two sides gave the structures before and after it. Those could stop at 0.05 eV/Å, so either may be a shelf and no true minimum.", "top_above_the_reactants_eV": {"rev-vdW-DF2": 1.39, "r²SCAN+rVV10": 1.51, "optB88-vdW": 1.45, "RPBE": 1.62, "range": "0.23 eV, 15% of their mean size (0.12 eV without RPBE)"}, "reaction_energy_eV": {"rev-vdW-DF2": 0.87, "r²SCAN+rVV10": 0.94, "optB88-vdW": 0.89, "RPBE": 1.07, "range": "0.20 eV, 21% of their mean size (0.07 eV without RPBE)", "signs": "agree"}, "rates": {"about": "By transition-state theory, at kT/h over the highest in free energy of the top and the two sides, with no tunnelling, diffusion or count of equivalent paths. Where two fragments meet, a constant is per site, and is to be multiplied by both coverages. The adsorbate's atoms vibrate harmonically on a rigid slab, with imaginary modes and those under 50 cm⁻¹ raised to that, which understates the entropy of what is loosely bound.", "°C": [200, 300, 400], "forward": {"rev-vdW-DF2_zero_point_change_to_the_top_eV": -0.19, "rev-vdW-DF2_prefactor_over_the_top_at_300_°C_per_s": "3.7e+12", "log10_rate_constant_per_s": {"rev-vdW-DF2": [-0.3, 2.0, 3.6], "r²SCAN+rVV10": [-1.6, 0.9, 2.7], "optB88-vdW": [-0.9, 1.5, 3.2], "RPBE": [-2.8, -0.1, 1.9], "range": [2.5, 2.1, 1.7], "range_without_RPBE": [1.3, 1.1, 0.9]}}, "backward": {"rev-vdW-DF2_zero_point_change_to_the_top_eV": -0.01, "rev-vdW-DF2_prefactor_over_the_top_at_300_°C_per_s": "6.0e+12", "log10_rate_constant_per_s": {"rev-vdW-DF2": [7.4, 8.4, 9.0], "r²SCAN+rVV10": [6.8, 7.9, 8.6], "optB88-vdW": [6.9, 7.9, 8.7], "RPBE": [6.9, 8.0, 8.7], "range": [0.6, 0.5, 0.4], "range_without_RPBE": [0.6, 0.5, 0.4]}}}, "in_rev-vdW-DF2": {"apart": {"CH2NH2*": "C to 1 Al; N to 1 Al", "CHNH2*": "C to 2 Al and 1 Zr; N to 1 Al", "H*": "H to 2 Al"}, "along_the_path": {"before": {"eV_against_the_top_on_the_structures_mesh": -1.03, "parting_C1–H2_Å": 1.1, "bonded": "C to 1 Al; N to 1 Al"}, "top": {"eV_against_the_top_on_the_structures_mesh": 0.0, "parting_C1–H2_Å": 1.69, "bonded": "C to 1 Al and 1 Zr; H to 1 Zr; N to 1 Al"}, "after": {"eV_against_the_top_on_the_structures_mesh": -0.24, "parting_C1–H2_Å": 2.38, "bonded": "C to 2 Al and 1 Zr; H to 1 Al and 1 Zr; N to 1 Al"}}, "at_the_top": {"bonds_to_the_slab_Å": {"C1–Al(s)": [1.99], "C1–Zr(s)": [2.59], "H2–Zr(s)": [1.98], "N4–Al(s)": [1.98]}, "own_bonds_Å": {"C1–H3": 1.1, "C1–N4": 1.5, "N4–H5": 1.03, "N4–H6": 1.03}, "bader_charge_e": -1.59, "bader_charges_e": {"C1": -0.67, "H2": -0.45, "H3": 0.01, "N4": -1.21, "H5": 0.37, "H6": 0.36}, "work_function_eV": {"clean": 4.21, "with_it": 3.81}, "d_band_centre_of_the_bonded_atoms_when_clean_eV": 1.24, "largest_move_of_a_slab_atom_Å": 0.27, "wavenumbers_cm-1": "984i 150 235 303 410 485 595 653 891 916 1016 1113 1234 1425 1549 2934 3240 3348", "structure_Å": "C1 0.00 0.00 0.91; H2 1.55 -0.53 0.51; H3 0.02 -0.79 1.68; N4 0.44 1.31 1.49; H5 -0.22 1.69 2.19; H6 1.36 1.24 1.95; Zr(s) 1.05 -0.52 -1.40; Al(s) -1.65 -0.06 -0.19; Al(s) 0.59 2.26 -0.25"}}, "run_times": ["a search for a fragment's poses with the learned potential PET-MAD (90 atoms): 123 s on 16 vCPUs (AMD EPYC).", "a search for a step's saddles with the learned potential PET-MAD (90 atoms): 1,438 s on 16 vCPUs (Intel Xeon).", "rev-vdW-DF2 search for a saddle and its ends in our DFT code, with the learned potential PET-MAD choosing the steps, 2 runs (90 atoms): 399 to 763 s each on 16 vCPUs (AMD EPYC, Intel Xeon).", "rev-vdW-DF2 relaxation of a slab in our DFT code (84 atoms): 34 s on 16 vCPUs (Intel Xeon).", "rev-vdW-DF2 single point on a slab in our DFT code, with a search for lower electronic states, 3 runs (84 to 90 atoms): 63 to 455 s each on 16 vCPUs (AMD EPYC, Intel Xeon).", "r²SCAN+rVV10 single point on a slab in our DFT code, with a search for lower electronic states, 2 runs (84 to 90 atoms): 99 to 390 s each on 16 vCPUs (AMD EPYC, Intel Xeon).", "optB88-vdW single point on a slab in our DFT code, with a search for lower electronic states, 2 runs (84 to 90 atoms): 56 to 89 s each on 16 vCPUs (AMD EPYC).", "RPBE single point on a slab in our DFT code, with a search for lower electronic states, 2 runs (84 to 90 atoms): 31 to 130 s each on 16 vCPUs (AMD EPYC, Intel Xeon).", "searches for saddles and their ends with a learned potential, and not DFT (90 atoms): 26 s on one shared H100.", "rev-vdW-DF2 force constants of an adsorbate by finite differences in our DFT code (90 atoms): 675 s on 16 vCPUs (Intel Xeon)."]}